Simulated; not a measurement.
{"formula": "Ti2Ni2AlBi", "space_group": "I-42d", "property": "self-trapping of a carrier as a small polaron", "of": {"carrier": "hole"}, "method": {"name": "r²SCAN supercell at one k-point, searched from several distortions in PBEsol, with the carrier's self-interaction avoided by taking its energy from an orbital of the distorted, neutral cell and its forces from a run with a twentieth of it", "program": "VASP 6.6.1, with our DFT code for the permittivities", "known_error": "In 34 cases in oxides and halides, of which only three were free holes, it agreed with measurement on whether a carrier traps itself."}, "notes": ["The supercell has 60 atoms, and its images lie 11.0 Å apart. In that cell, at one mean-value k-point, away from Γ, VASP relaxed three starting distortions with PBEsol, in which none bound the hole, and then the likeliest of them with r²SCAN. In r²SCAN, at that k-point, the undistorted cell's highest filled orbital is 71% on Ti and 22% on Ni, counting only what lies within spheres about the atoms.", "The values leave out spin–orbit coupling.", "The remaining notes are on the crystal's structure and ground state.", "Without spin–orbit coupling, the gap in r²SCAN of a compound of Pb, Bi or Po can be far wider than the real one, as it is in PbTe and Bi₂Te₃."], "structure": {"cell": {"a": 5.872, "c": 11.739}, "sites": [["Ti", "8c", 0, 0, 0.2409], ["Ni", "8d", 0.2318, 0.25, 0.125], ["Al", "4a", 0, 0, 0], ["Bi", "4b", 0, 0, 0.5]], "relaxed_in": "r²SCAN", "starting_structure": "a calculated one from the Open Quantum Materials Database"}, "values": {"trapping_energy_eV": 0.0}, "ground_state": {"method": "r²SCAN", "program": "our DFT code", "energy_above_hull_meV_per_atom": 49, "magnetic_order": "none"}, "notes_on_the_results": {"notes": ["No self-trapped hole was found. From the likeliest starting structure it spread too far to count as localised in both functionals, even when the forces that it exerts on the atoms were artificially increased. So the trapping energy is given as 0. A large polaron, wider than the cell, isn't ruled out.", "A starting distortion around a single atom was calculated for Ti, Ni and Bi, and for no other element. The ions of Ni are kept low-spin, and the method hasn't been tested on them."]}, "run_times": {"this_property": ["Our DFT code, r²SCAN single point (12 atoms, 75 k-points): 6 s on 4 vCPUs (AMD EPYC).", "Our DFT code, r²SCAN DFPT Γ-point phonons, permittivity and Born charges with their ground state (12 atoms, 200 k-points, further k-points of its own for the field's response): 92 s on 16 vCPUs (AMD EPYC)."]}}